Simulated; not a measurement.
{"formula": "Zn4MnSe5", "space_group": "Cm", "property": "band gap and magnetic moments under pressure", "method": {"name": "r²SCAN, from cells of slightly less and more volume with the shape and atoms relaxed, at 0 K", "program": "dft", "known_error": "In our tests of r²SCAN on nine mostly stiff crystals without moments, the gap's dE/d ln V was on average 1.0 eV from the measured one and its dE/dP 7 meV per GPa, though a soft crystal's error per GPa can be many times that, and those tests say nothing of a magnet's slopes."}, "notes": ["The remaining notes are on the crystal's structure and ground state.", "r²SCAN can choose the wrong magnetic order, or give one to a crystal that really has none."], "caution": "The crystal's structure or ground state is in some doubt; see the notes after the results.", "values": {"gap_slope_with_pressure_meV_per_GPa": 59.5, "gap_slope_with_log_volume_eV": -3.72, "least_direct_gap_slope_with_log_volume_eV": -3.72, "log_moment_slope_with_log_volume": 0.11, "hydrostatic_bulk_modulus_GPa": 62.5}, "structure": {"cell": {"a": 13.385, "b": 4.019, "c": 9.894, "beta": 119.38}, "sites": [["Zn", "2a", 0, 0, 0], ["Zn", "2a", 0.1997, 0, 0.796], ["Zn", "2a", 0.4029, 0, 0.6061], ["Zn", "2a", 0.6043, 0, 0.4028], ["Mn", "2a", 0.8019, 0, 0.2009], ["Se", "2a", 0.0069, 0, 0.2525], ["Se", "2a", 0.1967, 0, 0.0423], ["Se", "2a", 0.4002, 0, 0.8525], ["Se", "2a", 0.6002, 0, 0.6486], ["Se", "2a", 0.8041, 0, 0.4582]], "relaxed_in": "r²SCAN", "starting_structure": "a calculated one from the Materials Project"}, "ground_state": {"method": "r²SCAN", "program": "dft", "energy_above_hull_meV_per_atom": 7, "band_gap_eV": 1.91, "magnetic_order": "antiferromagnetic"}, "notes_on_the_results": {"notes": ["With 2% less and more volume (steps of 0.02 in ln V), and the shape and atoms relaxed, in the same magnetic order, the pressure changes by +1.30 and −1.20 GPa, which is a bulk modulus of 62.5 GPa. Each 1% of volume changes a by 0.33%, b by 0.35% and c by 0.33%, and the angles too.", "The r²SCAN gap changes by +74 meV when squeezed and by −74 meV when stretched, so dE/d ln V is −3.72 eV and dE/dP is 59.5 meV per GPa.", "The gap stays direct, so the least direct gap has nearly the same slope.", "The integral of the spin density's size, which is 0.49 μB per atom, changes by −0.23% when squeezed and by +0.22% when stretched, so d ln m/d ln V is 0.11.", "The remaining notes are on the crystal's structure and ground state.", "Without a U, the gap in r²SCAN of a compound with moments on an open d shell can be several times too narrow."]}, "run_times": {"this_property": ["r²SCAN relaxation in a fixed cell, 9 runs (20 atoms, 80 k-points, spin-polarised): from 94 s (1 step) to 4.1 min (4 steps) on 16 vCPUs (AMD EPYC), summing to 29 min.", "r²SCAN single point with band energies, 3 runs (20 atoms, 80 k-points, spin-polarised): from 82 s (bands at 52 k-points) to 1.8 min (bands at 76 k-points) on 16 vCPUs (AMD EPYC), summing to 4.9 min.", "Together these used 9.0 vCPU-hours."]}}